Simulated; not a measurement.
{"property": "how strain changes a point defect's energies", "host": "bcc Mo", "formula": "Mo", "defect": "Ti on a site of Mo", "symbol": "Ti_Mo", "method": "Plane-wave PAW DFT, in a supercell of 128 sites with 6×6×6 k-points, Methfessel–Paxton smearing of 0.2 eV and the defect's own symmetry, at 0 K and without vibrations, dispersion or spin–orbit coupling. It started on that site and was rattled and relaxed, and no other site was searched. PBEsol relaxed the atoms to 0.005 eV/Å without strain, and to 0.01 at each strain of the series. r²SCAN and RPBE each moved the atoms again, without strain. Each method has its own lattice and elastic constants, and its cutoff's middle is 390 eV in PBEsol, 450 eV in r²SCAN and 390 eV in RPBE. Each relaxed cell was searched for lower electronic states of that symmetry. A strained one starts from the unstrained structure and magnetic order, so another form may come lower under strain. Dipoles come from the stress less the perfect supercell's, averaged over the defect's own symmetry.", "known_error": "On about 4×4×4 k-points the main method (PBEsol, or RPBE in Fe, Co and Ni) missed 63 measured volumes of solutes and vacancies in elemental metals by just over 25% of their mean size on average, with every clear sign right, which narrowly fails a mark that was set beforehand. It was worst in iron and for both vacancies that were checked, whose contractions came out about twice the measured ones. No compound was checked. The series' departures from straight lines depend on the k-mesh, and are unsure.", "definitions": "Strain and stress are positive in tension. The conventional cell's a lies along x and its b in the plane of x and y, and tensors are listed as xx, yy, zz, yz, xz and xy. The elastic dipole is minus the formation energy's slope in the strain, with the atoms' chemical potentials fixed. The relaxation volume is that energy's slope in the pressure, where 1 Å³ is 6.24 meV/GPa. It's the crystal's change of volume at a fixed number of sites. An atom's listed neighbours are only its nearest, and may leave out bonds that are over about a tenth longer. Under biaxial strain the crystal is a film on the named plane with a free face, and under uniaxial stress a bar along the named direction with free sides, both by linear elasticity.", "notes": [], "host_crystal": {"space_group": "Im-3m", "a_b_c_Å": {"PBEsol": [3.13, 3.13, 3.13], "r²SCAN": [3.151, 3.151, 3.151], "RPBE": [3.175, 3.175, 3.175]}, "volume_per_atom_Å3": {"PBEsol": 15.33, "r²SCAN": 15.64, "RPBE": 16.0}, "bulk_modulus_GPa": {"PBEsol": 280, "r²SCAN": 272, "RPBE": 249}, "elastic_constants_in_PBEsol_GPa": {"C11": 498, "C12": 171, "C44": 106}}, "structure_in_PBEsol": {"point_group_within_0.04_Å": "m-3m", "in_words": "One Ti has 8 Mo at 2.72 Å, and lies on a site of Mo, which in the perfect crystal has 8 neighbours at a mean 2.71 Å.", "nearest_atoms_Å": ["Ti 0.00 0.00 0.00", "Mo 1.57 1.57 -1.57", "Mo -1.57 -1.57 1.57", "Mo -1.57 -1.57 -1.57", "Mo -1.57 1.57 -1.57", "Mo 1.57 1.57 1.57", "Mo 1.57 -1.57 -1.57", "Mo 1.57 -1.57 1.57", "Mo -1.57 1.57 1.57"]}, "Bader_charges_and_volumes_in_PBEsol": "Ti +1.04 e and 10.2 Å³", "elastic_dipole_eV": {"PBEsol": [-0.6, -0.6, -0.6, 0.0, 0.0, 0.0], "r²SCAN": [-0.4, -0.4, -0.4, 0.0, 0.0, 0.0], "RPBE": [-0.1, -0.1, -0.1, 0.0, 0.0, 0.0]}, "relaxation_volume_Å3": {"PBEsol": -0.3, "r²SCAN": -0.2, "RPBE": -0.1}, "slopes_of_the_formation_energy": {"meV_per_%_of_biaxial_strain": {"(1 1 0)": {"PBEsol": 6, "r²SCAN": 4, "RPBE": 1}}, "meV_per_%_of_strain_under_uniaxial_stress": {"[1 0 0]": {"PBEsol": 3, "r²SCAN": 2, "RPBE": 0}}}, "agreement_of_the_methods": "Each of the defect's volumes and slopes has 3 methods. All are close to zero in every method.", "series_in_PBEsol": {"hydrostatic_pressure": {"volume_change_%": [-1.5, 0.0, 1.5], "pressure_GPa": [4.34, 0.0, -4.06], "defect": {"change_in_formation_energy_meV": [-11, 0, 6], "mean_distance_from_Ti_to_its_8_nearest_Mo_Å": [2.704, 2.719, 2.734]}}, "biaxial_strain_on_(1 1 0)": {"strain_%": [-2.0, -1.0, 0.0, 1.0, 2.0], "stress_GPa": [-10.17, -4.84, 0.0, 4.36, 8.28], "volume_change_per_unit_strain": 1.09, "defect": {"change_in_formation_energy_meV": [-24, -8, 0, 4, 4], "mean_distance_from_Ti_to_its_8_nearest_Mo_Å": [2.697, 2.708, 2.719, 2.73, 2.741]}}, "uniaxial_stress_along_[1 0 0]": {"strain_%": [-1.0, 0.0, 1.0], "stress_GPa": [-4.2, 0.0, 4.0], "volume_change_per_unit_strain": 0.49, "defect": {"change_in_formation_energy_meV": [-2, 0, 3], "mean_distance_from_Ti_to_its_8_nearest_Mo_Å": [2.714, 2.719, 2.724]}}}, "run_times": ["PBEsol relaxation, in the DFT code (128 atoms): 47 s on 32 vCPUs (AMD EPYC).", "PBEsol relaxation and search for lower states of the perfect supercell, in the DFT code (128 atoms): 113 s on 32 vCPUs (AMD EPYC).", "PBEsol relaxation and search for lower states, in the DFT code (128 atoms): 737 s on 32 vCPUs (AMD EPYC).", "PBEsol relaxations and searches for lower states under strain of the perfect supercell, in the DFT code, 3 runs (128 atoms): 189 to 1,262 s each on 32 vCPUs (AMD EPYC).", "PBEsol relaxations and searches for lower states under strain, in the DFT code, 3 runs (128 atoms): 927 to 2,421 s each on 32 vCPUs (AMD EPYC).", "r²SCAN relaxation and search for lower states of the perfect supercell, in the DFT code (128 atoms): 97 s on 32 vCPUs (AMD EPYC).", "r²SCAN relaxation and search for lower states, in the DFT code (128 atoms): 561 s on 32 vCPUs (AMD EPYC).", "RPBE relaxation and search for lower states of the perfect supercell, in the DFT code (128 atoms): 63 s on 32 vCPUs (AMD EPYC).", "RPBE relaxation and search for lower states, in the DFT code (128 atoms): 312 s on 32 vCPUs (AMD EPYC)."]}